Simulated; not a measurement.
{"material": "amorphous SiO₂/largely crystalline HfO₂ with an oxide layer of 75% Ac and 25% Gd", "family": "dipole layers between amorphous silica and largely crystalline hafnia", "design": {"dopant": "Gd", "codopant": "Ac", "share": 75}, "added_cations_1e14_per_cm2": {"Ac": 5.44, "Gd": 1.81}, "method": "Learned potentials made this structure. NEP89 quenched the two films, and PET-MAD relaxed them, and then, with every mass set to 25 u, melted the middle of the stack at 5000 K, held it at 3200 K for 4.5 ps, cooled it to 1400 K in 9 ps and then to 100 K, and relaxed it. r²SCAN in VASP at 420 eV (PAW, Γ point, dipole correction) then relaxed it for up to 12 steps, towards 0.12 eV/Å. Atoms tagged 0 stayed where the potentials put them, and those tagged 2 moved as one body. A threshold shift is the vacuum step of a blank, which is the same stack with a layer of HfO₂, less this stack's. The learned potential is poor for open 4f shells, so it melted Y in place of Gd, and only the DFT relaxation tells the two apart. There Gd is trivalent, with its 4f electrons held in the core, so their levels are left out of the gap. Our DFT code has no PAW file of Eu, Gd or Yb with 4f in the core, so VASP calculated these cells. The undoped ones are our DFT code's.", "check_against_measurements": "This method missed its check: for six elements, differences between mean shifts were 0.32 V off, where 0.25 was allowed and predicting no change gives 0.44. That supports a large change's direction, and not its size. The other quantities are unchecked. No measured shift was compared for Ac. Measured with Gd alone, in other stacks: about −0.35 V from a cap of unknown dose, though +0.11 V without the gate's silicon overlayer (Caraveo-Frescas et al., Applied Physics Letters, 2012).", "limits": "There is no silicon channel, gate metal or fixed charge, and the layer was put at the interface by hand. The potentials have no explicit long-range electrostatics. PET-MAD's energies favour large dipoles more than r²SCAN's do, so it probably exaggerates differences between layers. The slab's free faces can set its gap. The melt's height is fixed by an assumed volume for each oxide, which the added thickness mostly repeats.", "note": "This is one small glass. Its step scatters from glass to glass by 0.6 to 1.2 V, depending on the layer, so only the mean of many is a prediction. A state's shares are of its weight inside VASP's PAW spheres, and another division would give other shares.", "zero_of_the_shifts": "The blank only adds HfO₂ to HfO₂, which should shift nothing, yet its vacuum step lies 0.26 ± 0.05 V from that of the stack with no layer, for an unknown cause. So the zero of these shifts is unsure by about that much, and those from the blank were mostly more negative than the measured ones.", "threshold_shift_of_all_cells_V": {"mean": -0.62, "standard_error": 0.065, "cells": 128, "mean_from_the_stack_with_no_layer": -0.355}, "r2SCAN": {"vacuum_step_hafnia_less_silica_eV": -1.739, "slab_gap_eV": 3.679, "highest_filled_state_shares": {"Si": 0.01, "O": 0.97, "Hf": 0.0, "Ac": 0.02, "Gd": 0.0}, "lowest_empty_state_shares": {"Si": 0.0, "O": 0.16, "Hf": 0.76, "Ac": 0.06, "Gd": 0.01}, "threshold_shift_V": -0.403, "largest_force_left_eV_per_angstrom": 0.093, "dopants": {"Ac": {"effective_coordination_number": 5.56, "oxygen_bond_angstrom": 2.539, "share_of_its_oxygens_on_Si": 0.57, "share_of_its_oxygens_on_Hf": 0.43}, "Gd": {"effective_coordination_number": 5.14, "oxygen_bond_angstrom": 2.277, "share_of_its_oxygens_on_Si": 0.27, "share_of_its_oxygens_on_Hf": 0.55}}, "Si_O_Si_bridges": 41, "oxygens_on_one_Si": 15, "O_O_bonds": 0}, "structure_from_the_learned_potentials": {"cell_angstrom": [10.5, 10.5, 30.0], "elements": "Si Si O O O Si O Si Si O O Si O O Si O O O O O O Si O O Si Si Si Si O O O Si O O O O Si O Si O O O O O Si O O O Si O O Si O Si O O Si O O O Si O Si O O O O O Si O Si O Hf O Hf O O O O O O O O O Hf Hf Hf Hf O O O O O O O Hf Hf Hf O O O O O Hf Hf O O O O Hf O Hf O O O Hf O Hf Hf O Hf O O Hf O O O O Hf Hf Hf O Hf O O O O O Hf O Hf O O O Ac O Ac Ac O Ac O O O O O Gd O O O Gd Ac O O Ac", "tags": "11010011101110000100101101000010011000100000001101111100010111110011101111111111112121212122211211222122222122221212212212121221212111212111122211111111111111111111", "positions_angstrom": [[9.285, 6.362, 11.753], [5.76, 7.553, 9.597], [6.332, 1.3, 5.287], [2.426, 5.095, 12.924], [5.314, 8.679, 8.494], [4.929, 1.329, 6.141], [8.237, 0.598, 14.694], [7.802, 3.931, 10.683], [2.135, 9.835, 13.38], [9.841, 3.925, 7.014], [6.213, 3.566, 11.0], [0.462, 2.884, 17.69], [1.296, 3.186, 11.535], [1.359, 10.039, 5.534], [8.41, 9.022, 7.481], [3.289, 8.158, 5.714], [5.456, 6.79, 6.51], [8.017, 5.42, 11.415], [3.045, 9.826, 7.727], [9.927, 9.384, 7.052], [4.504, 6.645, 10.153], [8.284, 3.799, 7.476], [2.656, 1.608, 9.956], [3.126, 8.877, 14.21], [10.483, 0.13, 6.179], [10.449, 7.88, 14.178], [7.74, 1.018, 6.061], [6.879, 6.454, 7.205], [4.402, 2.863, 6.221], [0.426, 1.409, 7.049], [0.708, 8.986, 13.211], [3.821, 6.833, 6.493], [3.861, 0.31, 5.45], [4.231, 1.945, 11.984], [0.106, 4.412, 16.804], [8.003, 7.577, 6.876], [0.567, 2.962, 7.44], [3.082, 6.84, 7.971], [1.145, 2.102, 10.268], [7.867, 2.301, 7.048], [8.279, 9.181, 9.073], [9.19, 0.723, 5.308], [6.716, 6.516, 8.824], [3.444, 5.372, 5.867], [4.472, 10.071, 8.5], [1.948, 3.514, 6.866], [1.871, 2.446, 16.964], [4.545, 10.456, 10.072], [2.856, 9.693, 6.096], [9.226, 7.17, 13.231], [0.297, 0.88, 10.781], [3.44, 5.792, 9.182], [6.612, 8.177, 10.838], [9.849, 3.572, 15.578], [8.104, 3.951, 9.068], [0.556, 2.949, 9.058], [3.469, 4.04, 6.816], [4.114, 6.67, 15.84], [7.447, 10.14, 6.843], [9.505, 8.718, 15.23], [5.468, 3.002, 12.327], [2.826, 10.171, 11.929], [1.573, 4.804, 11.611], [0.153, 5.563, 11.668], [3.98, 4.497, 8.321], [5.157, 0.792, 7.674], [2.309, 5.328, 10.232], [8.348, 9.864, 11.772], [3.558, 0.8, 11.024], [7.414, 4.981, 6.78], [8.161, 8.782, 10.601], [9.254, 7.594, 10.727], [7.448, 3.716, 20.187], [4.582, 5.175, 19.902], [7.927, 0.594, 20.69], [6.499, 4.042, 18.423], [3.083, 4.883, 17.71], [5.777, 2.77, 21.044], [9.964, 0.061, 20.544], [2.034, 5.62, 20.552], [8.725, 2.915, 11.459], [8.819, 5.149, 20.26], [2.321, 9.55, 24.704], [3.982, 7.609, 18.73], [2.319, 2.866, 23.179], [2.537, 0.676, 17.928], [5.818, 8.115, 23.184], [10.466, 6.178, 20.651], [4.069, 6.711, 22.698], [6.727, 0.864, 16.715], [9.32, 9.546, 24.709], [7.568, 9.233, 22.892], [2.318, 1.49, 24.651], [5.439, 3.024, 16.103], [7.768, 9.689, 19.201], [4.071, 0.2, 24.276], [3.804, 6.884, 20.598], [5.738, 2.189, 17.882], [2.319, 6.74, 24.654], [0.569, 9.233, 22.889], [0.572, 6.712, 22.698], [2.273, 8.222, 21.058], [0.569, 3.983, 22.886], [5.819, 2.866, 23.179], [7.57, 0.199, 24.277], [2.317, 4.298, 24.705], [7.567, 6.713, 22.698], [2.242, 0.365, 20.151], [4.068, 1.462, 22.695], [7.57, 5.45, 24.278], [0.572, 1.461, 22.693], [9.319, 2.866, 23.178], [9.141, 2.526, 20.998], [5.82, 4.294, 24.708], [5.582, 7.878, 20.944], [4.069, 5.45, 24.28], [7.57, 1.462, 22.694], [5.869, 8.96, 19.301], [0.57, 5.449, 24.276], [9.32, 6.736, 24.652], [0.814, 9.068, 19.995], [4.069, 3.984, 22.891], [2.428, 2.709, 21.067], [9.319, 8.116, 23.183], [5.921, 0.073, 20.855], [4.072, 9.236, 22.887], [9.319, 1.486, 24.647], [0.452, 7.253, 19.022], [2.32, 8.116, 23.182], [4.244, 1.167, 20.647], [0.57, 0.2, 24.275], [6.295, 7.896, 17.634], [2.893, 4.129, 19.533], [0.372, 1.343, 18.505], [5.819, 9.544, 24.713], [3.599, 0.7, 16.276], [9.32, 4.296, 24.706], [3.926, 2.329, 18.924], [7.035, 2.232, 15.065], [7.495, 1.868, 19.171], [0.594, 1.819, 20.517], [5.82, 1.484, 24.646], [7.57, 3.984, 22.889], [5.816, 6.735, 24.654], [9.016, 10.393, 17.11], [5.974, 8.304, 14.147], [4.247, 6.555, 13.437], [9.84, 1.442, 12.76], [8.33, 3.764, 15.071], [1.699, 6.687, 17.01], [1.731, 0.79, 13.962], [4.907, 4.146, 13.31], [0.378, 3.244, 14.412], [0.902, 6.825, 14.845], [6.42, 2.03, 13.238], [5.157, 5.884, 17.693], [9.752, 7.994, 21.049], [0.771, 3.594, 19.183], [9.679, 2.286, 16.671], [7.825, 9.107, 13.725], [2.835, 2.758, 14.699], [1.428, 9.475, 17.951], [4.572, 10.476, 18.699], [4.809, 9.12, 16.007]]}, "structure_after_r2SCAN": {"cell_angstrom": [10.5, 10.5, 30.0], "elements": "Si Si O O O Si O Si Si O O Si O O Si O O O O O O Si O O Si Si Si Si O O O Si O O O O Si O Si O O O O O Si O O O Si O O Si O Si O O Si O O O Si O Si O O O O O Si O Si O Hf O Hf O O O O O O O O O Hf Hf Hf Hf O O O O O O O Hf Hf Hf O O O O O Hf Hf O O O O Hf O Hf O O O Hf O Hf Hf O Hf O O Hf O O O O Hf Hf Hf O Hf O O O O O Hf O Hf O O O Ac O Ac Ac O Ac O O O O O Gd O O O Gd Ac O O Ac", "tags": "11010011101110000100101101000010011000100000001101111100010111110011101111111111112121212122211211222122222122221212212212121221212111212111122211111111111111111111", "positions_angstrom": [[9.276, 6.247, 11.701], [5.748, 7.545, 9.594], [6.332, 1.3, 5.287], [2.404, 4.914, 12.923], [5.314, 8.679, 8.494], [4.929, 1.329, 6.141], [8.195, 0.416, 14.721], [7.79, 3.829, 10.677], [2.093, 9.704, 13.3], [9.841, 3.925, 7.014], [6.215, 3.408, 11.012], [0.276, 2.679, 17.659], [1.277, 3.07, 11.512], [1.359, 10.039, 5.534], [8.41, 9.022, 7.481], [3.289, 8.158, 5.714], [5.456, 6.79, 6.51], [7.992, 5.312, 11.413], [3.045, 9.826, 7.727], [9.927, 9.384, 7.052], [4.493, 6.632, 10.149], [8.284, 3.799, 7.476], [2.638, 1.547, 9.911], [3.116, 8.74, 14.082], [10.483, 0.13, 6.179], [10.436, 7.721, 14.131], [7.74, 1.018, 6.061], [6.879, 6.454, 7.205], [4.402, 2.863, 6.221], [0.426, 1.409, 7.049], [0.653, 8.862, 13.173], [3.821, 6.833, 6.493], [3.861, 0.31, 5.45], [4.179, 1.828, 12.002], [-0.042, 4.229, 16.793], [8.003, 7.577, 6.876], [0.567, 2.962, 7.44], [3.082, 6.84, 7.971], [1.113, 2.019, 10.227], [7.867, 2.301, 7.048], [8.279, 9.181, 9.073], [9.19, 0.723, 5.308], [6.716, 6.516, 8.824], [3.444, 5.372, 5.867], [4.472, 10.071, 8.5], [1.948, 3.514, 6.866], [1.712, 2.242, 16.987], [4.555, 10.432, 10.072], [2.856, 9.693, 6.096], [9.212, 7.025, 13.186], [0.262, 0.778, 10.675], [3.423, 5.78, 9.186], [6.61, 8.141, 10.837], [9.708, 3.405, 15.556], [8.104, 3.951, 9.068], [0.556, 2.949, 9.058], [3.469, 4.04, 6.816], [3.997, 6.484, 15.823], [7.447, 10.14, 6.843], [9.497, 8.502, 15.239], [5.461, 2.834, 12.339], [2.743, 10.065, 11.835], [1.56, 4.682, 11.593], [0.151, 5.465, 11.603], [3.98, 4.497, 8.321], [5.157, 0.792, 7.674], [2.326, 5.265, 10.243], [8.37, 9.76, 11.774], [3.506, 0.724, 10.999], [7.414, 4.981, 6.78], [8.172, 8.712, 10.582], [9.224, 7.483, 10.674], [7.224, 3.43, 20.163], [4.339, 4.886, 19.9], [7.673, 0.298, 20.639], [6.294, 3.756, 18.424], [2.898, 4.655, 17.671], [5.554, 2.488, 21.027], [9.728, -0.203, 20.432], [1.802, 5.357, 20.477], [8.747, 2.817, 11.404], [8.619, 4.847, 20.255], [2.069, 9.25, 24.656], [3.775, 7.36, 18.749], [2.067, 2.565, 23.13], [2.344, 0.456, 17.913], [5.566, 7.814, 23.136], [10.246, 5.917, 20.58], [3.817, 6.411, 22.65], [6.574, 0.633, 16.676], [9.069, 9.246, 24.66], [7.317, 8.933, 22.843], [2.066, 1.189, 24.602], [5.345, 2.828, 16.07], [7.502, 9.419, 19.195], [3.819, -0.1, 24.227], [3.565, 6.588, 20.564], [5.529, 1.923, 17.81], [2.068, 6.44, 24.605], [0.318, 8.933, 22.84], [0.32, 6.412, 22.649], [2.024, 7.927, 21.036], [0.317, 3.683, 22.837], [5.567, 2.566, 23.13], [7.318, -0.101, 24.228], [2.065, 3.998, 24.656], [7.316, 6.413, 22.649], [2.0, 0.109, 20.136], [3.816, 1.162, 22.646], [7.318, 5.149, 24.229], [0.32, 1.161, 22.644], [9.068, 2.565, 23.13], [8.909, 2.233, 20.98], [5.569, 3.994, 24.659], [5.336, 7.589, 20.948], [3.817, 5.149, 24.231], [7.319, 1.161, 22.645], [5.612, 8.681, 19.309], [0.318, 5.149, 24.228], [9.068, 6.436, 24.603], [0.594, 8.806, 19.96], [3.818, 3.684, 22.842], [2.183, 2.451, 21.031], [9.068, 7.815, 23.134], [5.677, -0.21, 20.863], [3.821, 8.936, 22.839], [9.068, 1.185, 24.598], [0.212, 7.024, 18.988], [2.069, 7.816, 23.133], [4.018, 0.888, 20.603], [0.318, -0.1, 24.226], [6.099, 7.646, 17.664], [2.672, 3.862, 19.456], [0.19, 1.112, 18.457], [5.567, 9.243, 24.664], [3.521, 0.553, 16.355], [9.068, 3.996, 24.657], [3.733, 2.076, 18.91], [6.956, 2.016, 15.062], [7.252, 1.589, 19.158], [0.354, 1.557, 20.467], [5.569, 1.184, 24.597], [7.318, 3.684, 22.84], [5.565, 6.435, 24.605], [8.894, 10.15, 17.116], [5.949, 8.099, 14.165], [4.237, 6.409, 13.384], [9.809, 1.288, 12.714], [8.196, 3.584, 15.018], [1.588, 6.563, 16.987], [1.702, 0.645, 13.922], [4.923, 3.974, 13.336], [0.259, 3.068, 14.41], [0.916, 6.667, 14.755], [6.397, 1.811, 13.222], [5.009, 5.635, 17.642], [9.517, 7.714, 21.028], [0.535, 3.345, 19.18], [9.495, 2.111, 16.652], [7.79, 8.939, 13.712], [2.75, 2.671, 14.669], [1.24, 9.237, 17.93], [4.322, 10.198, 18.733], [4.709, 8.939, 15.978]]}, "run_times": ["melt and quench of 2 cells with the learned potential PET-MAD, 64 runs (164 atoms): 2,941 to 5,178 s each on 4 vCPUs (AMD EPYC, Intel Xeon).", "r²SCAN relaxation in VASP, 128 runs (164 atoms): 1,108 to 4,688 s each on 16 vCPUs (AMD EPYC, Intel Xeon).", "HSE06 single point in VASP, 4 runs (164 atoms): 1,620 to 2,258 s each on 16 vCPUs (AMD EPYC, Intel Xeon)."]}